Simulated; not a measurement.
{"formula": "C16H28O2S2Si4", "space_group": "P-1", "property": "spin–orbit splittings at the band edges", "method": {"name": "r²SCAN with spin–orbit coupling", "program": "dft", "known_error": "In our tests on 11 semiconductors with no atom heavier than tellurium, r²SCAN's split-off energies were typically 5% under the measured ones (in Carrier and Wei, arXiv:cond-mat/0403409), while its gaps are usually too narrow, and its spin splittings have had only one test against measurement (Sakano et al., arXiv:1205.3005)."}, "notes": ["The bands, and so the gap, were made self-consistent with spin–orbit coupling, with no atom moved.", "The crystal has an inversion, which with time reversal keeps every level twofold, so no band's spins are split.", "Coordinates of k are in the reciprocal axes of the conventional cell.", "The remaining notes are on the crystal's structure and ground state.", "In a crystal of molecules, the gap in r²SCAN+rVV10 was typically 35 to 45% narrower than by G₀W₀ in our tests."], "structure": {"cell": {"a": 6.631, "b": 8.067, "c": 11.296, "alpha": 73.63, "beta": 72.96, "gamma": 73.69}, "sites": [["H", "2i", -0.0198, 0.2994, 0.3584], ["H", "2i", 0.0033, 0.3437, 0.5699], ["H", "2i", 0.0733, 0.3712, 0.7774], ["H", "2i", 0.1312, 0.2156, 0.2225], ["H", "2i", 0.1282, 0.0775, 0.3755], ["H", "2i", 0.1325, 0.8929, 0.2128], ["H", "2i", 0.1889, 0.5136, 0.9218], ["H", "2i", 0.1932, 0.8426, 0.0623], ["H", "2i", 0.2125, 0.2853, 0.9889], ["H", "2i", 0.2365, 0.7895, 0.746], ["H", "2i", 0.3402, 0.9745, 0.0906], ["H", "2i", 0.3612, 0.8472, 0.8427], ["H", "2i", 0.3554, 0.4078, 0.0299], ["H", "2i", 0.3443, 0.9813, 0.6909], ["Si", "2i", 0.366, 0.2885, 0.3241], ["Si", "2i", 0.4665, 0.6592, 0.1828], ["C", "2i", 0.1297, 0.2123, 0.3201], ["C", "2i", 0.1637, 0.325, 0.5841], ["C", "2i", 0.202, 0.3401, 0.6968], ["C", "2i", 0.2644, 0.8606, 0.1326], ["C", "2i", 0.302, 0.3914, 0.9519], ["C", "2i", 0.3495, 0.2882, 0.4918], ["C", "2i", 0.37, 0.8447, 0.745], ["C", "2i", 0.4184, 0.3139, 0.6938], ["O", "2i", 0.3411, 0.4946, 0.2412], ["S", "2i", 0.4308, 0.7303, 0.4504]], "relaxed_in": "r²SCAN+rVV10", "starting_structure": "a measured one from the Crystallography Open Database"}, "values": {"r²SCAN_gap_without_the_coupling_eV": 4.03, "r²SCAN_gap_with_the_coupling_eV": 4.03, "valence_top_at": "zone-boundary point k = (0.5, 0.5, 0)", "conduction_bottom_at": "near k = (−0.17, 0.42, 0.42)", "valence_spin_splitting_meV": 0, "valence_spin_splitting_coefficient_α_eV_Å": 0, "conduction_spin_splitting_meV": 0, "conduction_spin_splitting_coefficient_α_eV_Å": 0}, "ground_state": {"method": "r²SCAN+rVV10", "program": "dft", "energy_above_hull_meV_per_atom": 119, "magnetic_order": "none"}, "notes_on_the_results": {"notes": ["Without the coupling, neither edge is a threefold level that lies clear of the other bands, so no split-off energy is given."]}, "run_times": {"this_property": ["r²SCAN single point, 2 runs (52 atoms): 7 s (18 k-points) and 41 s (90 k-points) on 16 vCPUs.", "r²SCAN single point with band energies, 3 runs (52 atoms, 18 k-points): from 9 s (bands at 15 k-points) to 20 s (bands at 111 k-points) on 16 vCPUs (AMD EPYC), summing to 43 s.", "r²SCAN+SOC single point with band energies (52 atoms, 18 k-points, with a search for the band edges over many further k-points): 34 s on 16 vCPUs (AMD EPYC).", "Together these used 33 vCPU-minutes."]}}